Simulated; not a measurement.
{"formula": "Ag5Zn", "space_group": "R-3c", "property": "relaxed structure and formation energy", "method": {"name": "r²SCAN", "program": "dft", "known_error": "On alloys and other crystals with few anions or none in our tests, it missed measured formation enthalpies by 0.05 eV per atom and volumes by 1.5% on average. Its competing phases and elements may have used any of our builds. Put on one zero, their energies agreed within 0.13 meV per atom in nine of ten, but about one magnetic run in fifty ended in another state."}, "notes": ["A learned potential took the relaxation's first steps, and DFT finished it. No distortion of lower symmetry was looked for, except any that an order of spins or orbitals brings, so the crystal may be unstable against one.", "The hull is built from a list of measured and predicted phases of these elements, in the same method. Most of those were relaxed by a learned potential and then loosely by DFT, which in a few left the potential's cell as it was.", "In our tests the cohesive energies of 22 transition metals missed by 0.4 eV per atom on average, and a compound carries its elements' errors in proportion.", "The states at the Fermi level are averaged over about 0.1 eV.", "A label such as Ag1 counts that element's sites, in the structure's order.", "The formation energy is relative to fcc Ag and hcp Zn."], "caution": "Some of these results are doubtful; see the notes after them.", "structure": {"cell": {"a": 4.974, "c": 28.136}, "sites": [["Ag", "12c", 0, 0, 0.1672], ["Ag", "18e", 0.3373, 0, 0.25], ["Zn", "6b", 0, 0, 0]], "relaxed_in": "r²SCAN", "before_relaxation": {"source": "a calculated one from the Open Quantum Materials Database", "space_group": "R-3c", "cell": {"a": 5.054, "c": 28.4}, "sites": [["Ag", "12c", 0, 0, 0.1673], ["Ag", "18e", 0.3379, 0, 0.25], ["Zn", "6b", 0, 0, 0]]}}, "values": {"formation_energy_eV_per_atom": -0.006, "energy_above_hull_meV_per_atom": 13, "cohesive_energy_eV_per_atom": 2.64, "band_gap_eV": 0.0, "states_at_fermi_level_per_eV_per_atom": 0.26, "unenhanced_sommerfeld_coefficient_mJ_per_K2_per_mol_of_atoms": 0.62, "density_g_per_cm3": 10.0, "volume_Å3_per_atom": 16.74, "magnetic_order": "none", "dimensions_of_bonding": 3, "is_polar": false, "nearest_neighbours_Å": {"Ag–Ag": 2.85, "Ag–Zn": 2.87}, "neighbours": {"Ag1": "9 Ag (6 at 2.87 and 3 at 2.88 Å) and 3 Zn at 2.87 Å [cuboctahedron]", "Ag2": "10 Ag at 2.85 to 2.91 Å and 2 Zn at 2.87 Å [anticuboctahedron]", "Zn": "12 Ag at 2.87 Å [cuboctahedron]"}, "lowest_mixture_of_other_formulas": [{"formula": "Ag2Zn", "space_group": "P-62m", "share_of_atoms": 0.5, "formation_energy_eV_per_atom": -0.038, "structure_is_from": "Alexandria"}, {"formula": "Ag", "share_of_atoms": 0.5}], "energy_above_that_mixture_meV_per_atom": 13}, "notes_on_the_results": {"notes": ["Another structure of this formula, one built by analogy with a form of MgAg₅, in space group P-62m, lies 1 meV per atom above the crystal, which counts as a tie, and has nearly the same volume.", "No lower state came from starting with parallel spins."]}, "run_times": {"relaxation_and_ground_state": ["The learned potential PET-MAD, first guess at the structure, which DFT may not use (12 atoms): 13 s on 4 vCPUs (AMD EPYC).", "r²SCAN single point, 5 runs (12 atoms): from 10 s (49 k-points, spin-polarised) to 36 s (196 k-points, spin-polarised, light settings) on 4 vCPUs (Intel Xeon), summing to 2.0 min.", "r²SCAN relaxation, 2 runs (12 atoms): 8 s (242 k-points, 5 steps) and 39 s (500 k-points, 4 steps) on 16 vCPUs (Intel Xeon).", "r²SCAN single point with band energies (12 atoms, 256 k-points, bands at 150 k-points): 21 s on 16 vCPUs (Intel Xeon).", "Together these used 27 vCPU-minutes."]}}